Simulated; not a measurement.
{"formula": "CuInS2", "space_group": "I-42d", "property": "the band gap in the modified Becke–Johnson potential, a semilocal stand-in for a hybrid", "method": {"name": "the mBJ potential, starting from the crystal as relaxed in r²SCAN", "program": "VASP 6.6.1", "run_in": "mBJ", "in_general": "Tran and Blaha's potential (2009) is made for gaps. It is self-consistent on the ground state's structure and magnetic order, without spin–orbit coupling. In our tests against measured gaps, it erred by 0.2 eV without bias for 29 common s–p semiconductors, where r²SCAN was 0.55 too low. mBJ averaged 0.7 too low for wide-gap insulators, 0.4 for empty d shells and 1.3 for copper(I). Open d shells can be far off. VASP gives the potential and its levels, and our own scripts find the band edges.", "caveats": ["The authors of mBJ fitted its two parameters to the measured band gaps of 23 solids, and this crystal may have been among them."]}, "structure": {"cell": {"a": 5.521, "c": 11.132}, "sites": [["Cu", "4a", 0, 0, 0], ["In", "4b", 0, 0, 0.5], ["S", "8d", 0.2217, 0.25, 0.125]], "relaxed_in": "r²SCAN", "starting_structure": "a measured one from the Crystallography Open Database"}, "values": {"band_gap_in_mBJ_in_eV": 0.72, "excess_of_the_least_direct_gap_over_the_band_gap_in_mBJ_in_eV": 0}, "notes_on_the_results": {"notes": ["Band gap in mBJ, by VASP, on the structure that r²SCAN gave: 0.72 eV, direct, at Γ.", "The potential's strength c, which follows from the cell's mean of |∇ρ|/ρ, is 1.27. Becke and Johnson's own potential has c = 1.", "Band gap in r²SCAN itself, by our DFT code in the ground state: 0.36 eV, direct, at Γ."]}, "run_times": {"this_calculation": ["VASP, mBJ ground state and band-edge search (8 atoms, 147 k-points): 2.9 min on 16 vCPUs (Intel Xeon)."]}}